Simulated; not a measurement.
{"formula": "SrAgGe", "space_group": "Imm2", "property": "relaxed structure and formation energy", "method": {"name": "r²SCAN", "program": "dft", "known_error": "On alloys and other crystals with few anions or none in our tests, it missed measured formation enthalpies by 0.05 eV per atom and volumes by 1.5% on average. Its competing phases and elements may have used any of our builds. Put on one zero, their energies agreed within 0.13 meV per atom in nine of ten, but about one magnetic run in fifty ended in another state."}, "notes": ["A learned potential took the relaxation's first steps, and DFT finished it. No distortion of lower symmetry was looked for, except any that an order of spins or orbitals brings, so the crystal may be unstable against one.", "The hull is built from a list of measured and predicted phases of these elements, in the same method. Most of those were relaxed by a learned potential and then loosely by DFT, which in a few left the potential's cell as it was.", "In our tests the cohesive energies of 22 transition metals missed by 0.4 eV per atom on average, and a compound carries its elements' errors in proportion.", "The states at the Fermi level are averaged over about 0.1 eV.", "A label such as Sr1 counts that element's sites, in the structure's order.", "The formation energy is relative to fcc Sr (ferromagnetic in r²SCAN, unlike the real metal; the moments lower that metal by about 8 meV per Sr atom), fcc Ag and diamond Ge."], "caution": "Some of these results are doubtful; see the notes after them.", "values": {"formation_energy_eV_per_atom": -0.5, "energy_above_hull_meV_per_atom": 4, "cohesive_energy_eV_per_atom": 3.35, "band_gap_eV": 0.0, "states_at_fermi_level_per_eV_per_atom": 0.3, "unenhanced_sommerfeld_coefficient_mJ_per_K2_per_mol_of_atoms": 0.7, "density_g_per_cm3": 6.21, "volume_Å3_per_atom": 23.88, "magnetic_order": "none", "dimensions_of_bonding": 3, "is_polar": true, "nearest_neighbours_Å": {"Ag–Ge": 2.74, "Sr–Ge": 3.21, "Sr–Ag": 3.24}, "neighbours": {"Sr1": "6 Ge (4 at 3.21 and 2 at 3.35 Å), 6 Ag (4 at 3.35 and 2 at 3.41 Å) and 2 Sr at 3.77 Å", "Sr2": "6 Ag (2 at 3.24 and 4 at 3.28 Å), 6 Ge (2 at 3.29 and 4 at 3.50 Å) and 2 Sr at 3.77 Å", "Ag": "3 Ge (2 at 2.74 and 1 at 2.80 Å), 1 Ag at 3.20 Å and 6 Sr at 3.24 to 3.41 Å", "Ge": "3 Ag (2 at 2.74 and 1 at 2.80 Å), 1 Ge at 2.78 Å and 6 Sr at 3.21 to 3.50 Å"}, "lowest_mixture_of_other_formulas": [{"formula": "Sr3AgGe3", "space_group": "C2/m", "share_of_atoms": 0.467, "formation_energy_eV_per_atom": -0.635, "structure_is_from": "our own calculations"}, {"formula": "SrAg5", "space_group": "P6/mmm", "share_of_atoms": 0.267, "formation_energy_eV_per_atom": -0.181, "structure_is_from": "the Materials Project"}, {"formula": "Sr2AgGe3", "space_group": "Fmmm", "share_of_atoms": 0.267, "formation_energy_eV_per_atom": -0.6, "structure_is_from": "OQMD"}], "energy_above_that_mixture_meV_per_atom": 4}, "structure": {"cell": {"a": 4.735, "b": 7.444, "c": 8.129}, "sites": [["Sr", "2a", 0, 0, 0], ["Sr", "2b", 0, 0.5, 0.0699], ["Ag", "4d", 0, 0.2147, 0.3705], ["Ge", "4d", 0, 0.3132, 0.7034]], "relaxed_in": "r²SCAN", "before_relaxation": {"source": "a guess, made by putting other elements into another crystal's structure, and relaxing or resizing it with learned potentials", "space_group": "Imm2", "cell": {"a": 4.723, "b": 7.489, "c": 8.107}, "sites": [["Sr", "2a", 0, 0, 0], ["Sr", "2b", 0, 0.5, 0.076], ["Ag", "4d", 0, 0.2115, 0.374], ["Ge", "4d", 0, 0.3161, 0.7063]]}}, "notes_on_the_results": {"notes": ["Another structure of this formula, one from the Materials Project in space group Cm, lies 33 meV per atom above the crystal.", "Not all of this formula's structures in our list were calculated, and another may lie nearer to the crystal in energy than the one that is 33 meV per atom higher.", "The relaxed crystal is itself among the listed phases, one built by analogy with a form of EuAuGe.", "No lower state came from starting with parallel spins.", "Its electrons could fill whole bands, but these overlap the next by at least 1.20 eV."]}, "run_times": {"relaxation_and_ground_state": ["The learned potential PET-MAD, first guess at the structure, which DFT may not use (6 atoms): 9 s on 4 vCPUs (AMD EPYC).", "r²SCAN single point, 5 runs (6 atoms): from 10 s (256 k-points, light settings) to 24 s (648 k-points) on 4 vCPUs (AMD EPYC), summing to 83 s.", "r²SCAN relaxation (6 atoms, 288 k-points, 6 steps): 31 s on 4 vCPUs (AMD EPYC).", "r²SCAN single point with band energies (6 atoms, 320 k-points, bands at 231 k-points): 14 s on 16 vCPUs (AMD EPYC).", "Together these used 12 vCPU-minutes."]}}